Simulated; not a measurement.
{"fragment": "W(CH3NCH2)", "formula": "WC2H5N", "face": "W(110)", "about": "Part of a network of reactions for the thermal atomic layer deposition of W on itself. The slab was cut from the crystal at rev-vdW-DF2's lattice (a = 3.172 Å), and is 6.7 Å thick, with its lowest 50% of atoms held. In rev-vdW-DF2's tests of this slab with Cl, CO and an adatom, a finer k-mesh than the energies' moved an energy of adsorption by up to 0.04 eV (2.1%), a wider cell (where the site was the same) by 0.010 eV (0.5%), and more held layers by 0.02 eV (0.8%), where the percentages are of those energies' mean size.", "method": "Plane-wave PAW DFT. rev-vdW-DF2 made the structures and vibrations, from starts that learned potentials proposed, and r²SCAN+rVV10, optB88-vdW and RPBE are single points on those structures. optB88-vdW is close kin to rev-vdW-DF2, so their agreement shows little, and RPBE has no dispersion, so it binds large fragments too weakly. A star marks what is adsorbed. Each fragment is alone in its cell on a clean face, where a film that grows is crowded and rough. Energies are electronic, with no zero-point energy unless they say so. The slab is W64, with its lowest 32 atoms held, in a cell of 1.14 nm² by 25 Å, with a dipole correction. Its k-mesh is 3×3 for structures and 3×3 for energies, which are extrapolated from a Gaussian smearing of 0.2 eV. Each energy had a search for lower electronic states. rev-vdW-DF2's also tested for a magnet, and the other methods have spin only where it found one. Free molecules and solids were relaxed in rev-vdW-DF2 too, in cells and meshes of their own, and each method has one cutoff for them and the slab. Atoms count as bonded within 1.22 times the sum of their covalent radii plus 0.1 Å, and hollows of different stacking aren't told apart. Wavenumbers are with the slab held still, so by the reduced mass the stretch of a bond to one of its atoms is too low, by up to about half where that atom is much the lighter.", "search": "The learned potential PET-MAD relaxed 112 starts, which were made by docking it at random sites. It then tried 64 changes to the lowest. Another learned potential relaxed 144 more starts. DFT relaxed 3 of the proposed structures.", "known_errors": ["Against 9 binding energies of H, O and small molecules on Ru, Rh and Ir, derived from measurements, the mean absolute error was 0.33 eV (29% of the mean size) in rev-vdW-DF2, 0.49 (43%) in r²SCAN+rVV10, 0.33 (29%) in optB88-vdW and 0.29 (25%) in RPBE. In rev-vdW-DF2, all of them were too strong. RPBE's error is mostly that of NH₃ and two alkanes, which it binds too weakly or not at all. In rev-vdW-DF2, 7 differences between them of over 0.2 eV (0.61 on average) were 25% off, and 100% had the right sign. So rev-vdW-DF2 missed our pass mark (0.2 eV and 25%, with differences under 50% off and 85% right in sign). Trends between faces are barely tested. No measured case had a halogen, a precursor or a large ligand, or was on Mo or a compound.", "In all 26 whole reactions that were checked against tabulated enthalpies (of metal halides, carbonyls and RuO₄), all four methods put the way from the gaseous precursor to the film too far uphill, by a mean 1.6 to 1.9 eV a molecule (47% to 57% of the mean size). Their spread doesn't show this error, and how it's shared among the steps is unknown.", "A random 75 early fragments were searched again, about three times as hard and from another seed. In rev-vdW-DF2 that found a state over 0.1 eV lower (3% of a mean formation energy) in 6 of them, by at most 0.8 eV. The larger ones among them had had about 50 to 65 starts on PET-MAD, where later ones have 112."], "first_starts_that_became_something_else_on_PET-MAD": {"W* + CH3NCH2*": 7, "W(CH3NCH)* + H*": 1, "WH(CH3NC)* + H*": 1}, "formation_energy_eV": {"reaction": "W(solid) + 2 CH4(g) + NH3(g) → W(CH3NCH2)* + 3 H2(g)", "rev-vdW-DF2": 1.89, "r²SCAN+rVV10": 2.04, "optB88-vdW": 1.88, "RPBE": 3.11, "range": "1.23 eV, 55% of their mean size (0.16 eV without RPBE)", "signs": "agree"}, "in_rev-vdW-DF2": {"bonded": "W to 4 W; C to 3 W; H to 1 W; N to 1 W", "bonds_to_the_slab_Å": {"W1–W(s)": [2.45, 2.5, 2.77, 3.0], "C2–W(s)": [2.4, 2.4, 2.45], "H3–W(s)": [2.15], "N5–W(s)": [2.17]}, "own_bonds_Å": {"C2–H3": 1.14, "C2–H4": 1.12, "W1–N5": 2.11, "C2–N5": 1.46, "N5–C6": 1.47, "C6–H7": 1.1, "C6–H8": 1.1, "C6–H9": 1.1}, "bader_charge_e": -0.69, "bader_charges_e": {"W1": 0.19, "C2": -0.15, "H3": -0.01, "H4": 0.04, "N5": -1.11, "C6": 0.3, "H7": 0.02, "H8": 0.01, "H9": 0.02}, "work_function_eV": {"clean": 5.02, "with_it": 4.11}, "d_band_centre_of_the_bonded_atoms_when_clean_eV": 0.0, "largest_move_of_a_slab_atom_Å": 0.14, "wavenumbers_cm-1": "70 106 123 169 173 228 243 322 341 396 529 578 829 1026 1076 1077 1150 1189 1276 1386 1421 1428 2488 2747 2887 2956 3005", "poses_and_their_eV_above_it_on_the_structures_mesh": [["W to 4 W; C to 3 W; H to 1 W; N to 1 W", 0.0], ["W to 3 W; C to 3 W; H to 1 W; N to 1 W", 0.49], ["W to 3 W; C to 3 W; N to 1 W", 0.61]], "structure_Å": "W1 0.00 0.00 1.90; C2 1.38 -2.86 1.80; H3 0.38 -3.32 2.10; H4 2.18 -3.48 2.28; N5 1.46 -1.48 2.26; C6 2.48 -1.23 3.30; H7 2.62 -0.14 3.42; H8 2.16 -1.66 4.26; H9 3.45 -1.66 3.00; W(s) -1.04 -1.16 0.01; W(s) -1.91 1.43 0.07; W(s) 1.79 -1.17 0.14; W(s) 0.85 1.43 0.03; W(s) -0.08 -3.73 0.04; W(s) 2.70 -3.78 0.02"}, "run_times": ["a search for a fragment's poses with the learned potential PET-MAD (73 atoms): 242 s on 16 vCPUs (AMD EPYC).", "relaxations with a learned potential, and not DFT (73 atoms): 7 s on one shared H100.", "rev-vdW-DF2 relaxation of a slab, 4 runs (64 to 73 atoms): 78 to 276 s each on 16 vCPUs (AMD EPYC, Intel Xeon).", "rev-vdW-DF2 single point on a slab, with a search for lower electronic states, 3 runs (64 to 73 atoms): 122 to 322 s each on 16 vCPUs (AMD EPYC, Intel Xeon).", "r²SCAN+rVV10 single point on a slab, with a search for lower electronic states, 2 runs (64 to 73 atoms): 151 to 204 s each on 16 vCPUs (AMD EPYC).", "optB88-vdW single point on a slab, with a search for lower electronic states, 2 runs (64 to 73 atoms): 45 to 65 s each on 16 vCPUs (AMD EPYC).", "RPBE single point on a slab, with a search for lower electronic states, 2 runs (64 to 73 atoms): 29 to 60 s each on 16 vCPUs (AMD EPYC).", "rev-vdW-DF2 force constants of an adsorbate by finite differences in the DFT code, 2 runs (73 atoms): 756 to 1,262 s each on 16 vCPUs (AMD EPYC, Intel Xeon)."]}